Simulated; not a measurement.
{"formula": "GaP", "space_group": "F-43m", "property": "a dopant's or impurity's charge states, levels and formation energy", "of": {"defect": "Sb on P's site"}, "series": ["Guests on P's site in GaP (F-43m)", "Sb on P's site in different crystals"], "results": {"r²SCAN": {"method": {"name": "r²SCAN supercell at one k-point, searched from several starting structures in PBEsol, corrected for its size, and set against HSE06's band edges, with the energies of the states that are stable or nearly so from a larger supercell of 128 atoms", "program": "VASP 6.6.1 for the supercells and the alignment of the band edges, and our DFT code for the host's permittivities, gap in HSE06 and competing phases, with our own scripts for the search, the relaxations and the size correction", "known_error": "As it's run here, against 16 measured levels of s and p elements on a site (12 in Si or Ge), this method was 0.09 eV off on average, or 7% of the gap (34% at worst), where guessing mid-gap is 31% off. That passed our mark. It gave no value for 2 more. The tests of the method as it's run here weren't blind: the calculation, and our rules for which values count, were refined after results on those cases had been seen, though nothing was fitted to them. Formation energies were checked only for 8 interstitial 3d metals in Si, and were 0.43 eV (16%) from measured ones on average, and mostly too low.", "formation_energies": "They are VASP's, all shifted by under 0.01 eV, which is our DFT code's difference from it on single points at a charge of 0, each with its own elements. That is because VASP's PAW files here are lighter."}, "values": {"host_band_gap_in_HSE06_eV": 2.26, "stable_charges": [0], "transition_levels": [], "formation_energy_with_fermi_level_at_valence_band_top_eV": {"+1": 0.67, "0": 0.59}, "formation_energy_with_fermi_level_in_mid_gap_eV": 0.59, "growth_for_these_energies": {"favours_the_defect": "most", "chemical_potentials_from_elements_at_0_K_eV": {"Sb": 0.0, "P": -0.58}, "in_equilibrium_with": ["solid GaSb from the Materials Project"]}}, "bader_charges": {"method": "Bader's partition of r²SCAN's density in our DFT code, on VASP's structures and spins, in units of e. They are usually much smaller than formal charges.", "by_the_cell's_charge": {"0": {"guest": -0.44, "atom_that_it_replaces": -0.92, "nearest_neighbours": [{"element": "Ga", "count": 4, "mean_charge": 0.79, "in_the_perfect_crystal": 0.92}]}}}, "second_code": {"method": "Our DFT code repeated the stable states in r²SCAN as single points on VASP's structures and spins, with its own PAW files and its own energies of the elements. It then searched each for a lower electronic state, with the spin free and the atoms held. The structures, the band edges, any change in a larger supercell and any hydrogen-like estimate are taken from the first calculation, so those aren't checked.", "formation_energy_from_the_elements_in_mid_gap": {"VASP_eV": 1.16, "dft_eV": 1.17, "difference_as_percent": 0.3}, "search_by_charge": {"0": "It found no state more than 0.05 eV lower."}}}, "HSE06": {"method": {"name": "HSE06 supercell at one k-point, with the atoms relaxed from where r²SCAN left them after a search in PBEsol, and corrected for its size, with r²SCAN's changes of energy in a larger supercell of 128 atoms", "program": "Our DFT code, after the semilocal runs in VASP 6.6.1, with our own scripts for the search, the relaxations and the size correction", "known_error": "As it's run here, against 18 measured levels of s and p elements on a site (13 in Si or Ge), this method was 0.08 eV off on average, or 9% of the gap (36% at worst), and mostly too high, where guessing mid-gap is 32% off. That passed our mark. The tests of the method as it's run here weren't blind: the calculation, and our rules for which values count, were refined after results on those cases had been seen, though nothing was fitted to them."}, "values": {"host_band_gap_eV": 2.26, "stable_charges": [0], "transition_levels": []}}, "DD-RSH-CAM": {"method": {"name": "DD-RSH-CAM supercell at one k-point, with the atoms relaxed from where r²SCAN left them after a search in PBEsol, and corrected for its size, with r²SCAN's changes of energy in a larger supercell of 128 atoms", "program": "Our DFT code, after the semilocal runs in VASP 6.6.1, with our own scripts for the search, the relaxations and the size correction", "known_error": "As it's run here, against 16 measured levels of s and p elements on a site (13 in Si or Ge), this method was 0.10 eV off on average, or 10% of the gap (42% at worst), and mostly too high, where guessing mid-gap is 31% off. That passed our mark. It gave no value for 2 more. The tests of the method as it's run here weren't blind: the calculation, and our rules for which values count, were refined after results on those cases had been seen, though nothing was fitted to them."}, "values": {"host_band_gap_eV": 2.31, "stable_charges": [0], "further_charges_may_be_stable": true, "transition_levels": []}}}, "formation_energy_from_the_elements_in_mid_gap": {"about": "The guest comes from its element at 0 K, and any atom that it replaces returns to its own, so no compound limits their chemical potentials. The Fermi level is in the middle of HSE06's gap, and each method has its own lowest charge there. The elements have r²SCAN's structures and magnetic orders in each method, but for weak moments and moves worth under 0.05 eV, and any change that r²SCAN found in a larger supercell is added in each. Unless it's noted otherwise, the r²SCAN and rev-vdW-DF2 values are VASP's, shifted by our DFT code's difference from it on single points in r²SCAN. The HSE06 value comes from the same code and supercells as its levels, with no dispersion forces. The rev-vdW-DF2 value comes from single points in VASP on r²SCAN's structures and spins, at each charge within 0.5 eV of the lowest in r²SCAN. HSE06's and rev-vdW-DF2's formation energies haven't been checked against measurements.", "r²SCAN": {"program": "VASP, shifted towards our DFT code", "charge": 0, "energy_eV": 1.17}, "HSE06": {"program": "our DFT code", "charge": 0, "energy_eV": 1.17, "by_charge_with_fermi_level_at_valence_band_top_eV": {"0": 1.17}}, "rev-vdW-DF2": {"program": "VASP, shifted towards our DFT code", "charge": 0, "energy_eV": 1.23}, "agreement": {"on_the_sign": "they agree", "spread_eV": 0.06, "spread_as_percent_of_the_mean_size": 5}}, "explaining_quantities": {"about": "These are for the first supercell, and the charges that came out stable, except those whose energy is only an estimate. Each functional relaxes from the last one's structure, and stops once it's predicted to gain under 8 meV more (16 in r²SCAN, after its first step), so distances may be a few hundredths of an Å off its own minimum, or still the last one's. One k-point can split bonds that should be equal, by as much as 6% for a soft centre in a narrow gap, and so a splitting of that size doesn't show a real distortion. A guest's move off its site may be false too. Orbitals are Kohn–Sham ones at the supercell's one k-point, which misses the band edges, and count from that functional's own valence-band top with no correction for the cell's charge, so they aren't transition levels. The nearest atoms needn't all be bonded.", "host_band_edges_on_r²SCAN's_structure_with_the_mean_potentials_aligned": {"r²SCAN": {"valence_band_top_eV": 0.0, "conduction_band_bottom_eV": 1.85}, "HSE06": {"valence_band_top_eV": -0.25, "conduction_band_bottom_eV": 2.01}}, "host_static_permittivity_in_r²SCAN_principal_values": [11.4, 11.4, 11.4], "r²SCAN": {"moments_and_shares": "within VASP's atomic spheres", "nearest_atoms_of_the_replaced_atom_Å": {"Ga": [2.36, 2.36, 2.36, 2.36]}, "by_charge": {"0": {"no_atom_moved_in_this_functional": true, "nearest_atoms_Å": {"Ga": [2.53, 2.53, 2.53, 2.53]}, "guest_off_its_site_Å": 0.0, "largest_move_of_a_host_atom_Å": 0.17, "the_cell's_moment_μB": 0, "highest_filled_orbital": {"eV": 0.01, "percent_on_the_guest": 9}, "lowest_empty_orbital": {"eV": 2.24, "percent_on_the_guest": 1}}}}, "HSE06": {"moments_and_shares": "Hirshfeld's and Voronoi's, in our DFT code", "nearest_atoms_of_the_replaced_atom_Å": {"Ga": [2.36, 2.36, 2.36, 2.36]}, "by_charge": {"0": {"no_atom_moved_in_this_functional": true, "nearest_atoms_Å": {"Ga": [2.53, 2.53, 2.53, 2.53]}, "guest_off_its_site_Å": 0.0, "largest_move_of_a_host_atom_Å": 0.17, "the_cell's_moment_μB": 0, "highest_filled_orbital": {"eV": -0.05, "percent_on_the_guest": 9}, "lowest_empty_orbital": {"eV": 2.67, "percent_on_the_guest": 1}}}}, "DD-RSH-CAM": {"moments_and_shares": "Hirshfeld's and Voronoi's, in our DFT code", "nearest_atoms_of_the_replaced_atom_Å": {"Ga": [2.36, 2.36, 2.36, 2.36]}, "by_charge": {"+1": {"is_settled": false, "nearest_atoms_Å": {"Ga": [2.55, 2.55, 2.59, 2.6]}, "guest_off_its_site_Å": 0.02, "largest_move_of_a_host_atom_Å": 0.23, "the_cell's_moment_μB": 1, "moment_on_the_guest_μB": 0.17, "highest_filled_orbital": {"eV": -0.09, "percent_on_the_guest": 8}, "lowest_empty_orbital": {"eV": 0.49, "percent_on_the_guest": 15}}, "0": {"no_atom_moved_in_this_functional": true, "nearest_atoms_Å": {"Ga": [2.53, 2.53, 2.53, 2.53]}, "guest_off_its_site_Å": 0.0, "largest_move_of_a_host_atom_Å": 0.17, "the_cell's_moment_μB": 0, "highest_filled_orbital": {"eV": -0.03, "percent_on_the_guest": 10}, "lowest_empty_orbital": {"eV": 2.73, "percent_on_the_guest": 1}}}}}, "structure": {"host": {"relaxed_in": "r²SCAN", "relaxed_by": "our DFT code", "cell": {"a": 5.452}, "sites": [["Ga", "4a", 0, 0, 0], ["P", "4c", 0.25, 0.25, 0.25]], "starting_structure": "a measured one from the Crystallography Open Database"}, "defect_in_r²SCAN": {"supercell_vectors_Å": [[-8.178, 0.0, 8.178], [0.0, 8.178, 8.178], [-8.178, 8.178, 0.0]], "the_16_nearest_atoms_from_the_guest_by_charge_Å": {"0": [["Ga", 1.46, -1.46, 1.46], ["Ga", -1.46, -1.46, -1.46], ["Ga", -1.46, 1.46, 1.46], ["Ga", 1.46, 1.47, -1.46], ["P", 2.75, 0.01, 2.75], ["P", -2.75, 0.01, -2.75], ["P", 0.0, -2.75, -2.75], ["P", -0.01, 2.75, -2.75], ["P", -2.75, 2.75, -0.01], ["P", 2.75, -2.75, 0.0], ["P", -0.01, -2.75, 2.75], ["P", 0.01, 2.75, 2.75], ["P", -2.75, -2.75, 0.01], ["P", 2.75, 2.75, 0.01], ["P", -2.75, 0.0, 2.75], ["P", 2.75, 0.0, -2.75]]}}}, "notes": {"on all the methods": ["Charges from +2 to −2 were calculated, in a supercell of 54 atoms whose images lie 11.6 Å apart. There, at one mean-value k-point, away from Γ, VASP relaxed 27 defect structures with PBEsol, and then, with r²SCAN, the best at each charge that the defect held. A relaxation stops, often at its first step in the second functional, once it is predicted to gain under 4 meV more in the first or 8 meV in the second (16 after its first step), and that gain is counted. One that runs out of steps may have up to 50 meV left. The size correction (after Kumagai and Oba) uses a static permittivity of 11.4. Of the structures in PBEsol, 12 began from random distortions, at charges of +2, +1 and 0. Where PBEsol left other forms near the best there, the lowest few were relaxed in r²SCAN too. That stage found no clearly lower state that is counted.", "An electron that might trap itself beside it wasn't sought.", "Only the nearest neighbours are listed, so longer bonds may be left out.", "Every value leaves out spin–orbit coupling, which in r²SCAN narrows the host's gap by 0.03 eV (1%).", "The host was relaxed with its symmetry kept. On a coarser k-mesh that both codes took, VASP's gap with the supercell's PAW files differs from our DFT code's in HSE06 by +0.000 eV (+0.0%), and in DD-RSH-CAM by +0.011 eV (+0.5%).", "DD-RSH-CAM's share of exact exchange comes from the electronic permittivity in r²SCAN, and wasn't made self-consistent. Fitted to the screening in the random-phase approximation on r²SCAN's bands, its inverse range is 1.25 Å⁻¹.", "The search can still miss a lower structure. In 91 settled defects of a random sample, twelve further random starting structures at each charge that they held lowered the least energy at some Fermi level by over 0.1 eV in 11, in r²SCAN's first supercell. The median of those falls was 0.4 eV (17% of the gap), and the largest 1.9 eV. Counting unstable charges too, 27 of 424 states fell by over 0.1 eV. This record's values include no such further random structures.", "To scale any error here, 0.1 eV is 4.4% of this crystal's gap in HSE06. The tests and other runs of ours that the methods' notes cite mostly used earlier builds of the programs."], "on r²SCAN": ["Aligned by the mean electrostatic potential, HSE06's valence-band top lies 0.25 eV below r²SCAN's, and its conduction-band bottom 0.16 eV above r²SCAN's, whose gap is 1.85 eV with the supercell's settings. Unless it is said below, a deep level stays put while those edges move, so its depth changes by that edge's shift.", "With r²SCAN, VASP also relaxed the states that are stable or nearly so in a larger supercell, of 128 atoms whose images lie 15.4 Å apart, and corrected them likewise. That changed their energies by −0.05 eV at +1 and −0.07 eV at 0. The results include those changes, while the structures are the first cell's. Any other charge takes the change of the nearest one that was repeated. Counting from the valence-band top, the first cell alone gave no level in the gap.", "The defect is neutral at every Fermi level, with no level in the gap. No positive state was found to be stable in the gap (though the crossing (+1/0) lies only 0.08 eV inside the valence band).", "At a charge of 0, it has 4 Ga at 2.53 Å, where P had 4 Ga at 2.36 Å.", "At a charge of +2 and +1, where it isn't stable, the last carriers may be the band's own, which only so small a cell holds near the defect.", "The chemical potentials rest on energies at 0 K in r²SCAN, by our DFT code, of the elements, the host and any competing phases, each relaxed within its symmetry and searched for lower magnetic states in small cells. Those phases were picked from lists of known and predicted crystals by earlier calculations and learned potentials' estimates, so one may have been missed. Unmeasured cells that seem to be only the host with a little of the guest weren't counted.", "The formation energy depends only on the difference between the two chemical potentials, and other pairs may give the same."], "on HSE06": ["Our DFT code then relaxed the perfect cell and four of the defect's structures in HSE06, on the same lattice. The perfect cell's atoms hardly moved. The valence-band top is the perfect cell's highest level, moved by HSE06's step from its k-point to the true top, and the gap of 2.3 eV is HSE06's by our DFT code.", "At each structure's end our DFT code searched for a lower electronic state, with the net spin free. The atoms were held in that search, so it can miss a state that is lower only once they have moved. For the states that count it found none more than 0.03 eV lower.", "With r²SCAN, VASP also relaxed the states that are stable or nearly so in a larger supercell, of 128 atoms whose images lie 15.4 Å apart, and corrected them likewise. That changed their energies by −0.05 eV at +1 and −0.07 eV at 0. HSE06 wasn't run in that cell, and its energies at those charges are given the same changes. Any other charge takes the change of the nearest one that was repeated.", "The defect is neutral at every Fermi level, with no level found in the gap. No positive state was found to be stable in the gap (though the crossing (+1/0) lies only 0.02 eV inside the valence band). No negative state was found to be stable in the gap.", "Counting from the valence-band top, the study from r²SCAN's energies, in the same gap, has no level in the gap.", "At a charge of 0, it has 4 Ga at 2.53 Å, where P had 4 Ga at 2.36 Å.", "The defect's own relaxation in HSE06 gained 0.01 eV at +2, 0.01 eV at +1 and 0.00 eV at 0."], "on DD-RSH-CAM": ["Our DFT code then relaxed the perfect cell and four of the defect's structures in DD-RSH-CAM, on the same lattice. The perfect cell's atoms hardly moved. The valence-band top is the perfect cell's highest level, moved by DD-RSH-CAM's step from its k-point to the true top, and the gap of 2.3 eV is DD-RSH-CAM's by our DFT code. DD-RSH-CAM's share of exact exchange falls from 100% at short range to 11% at long range, which is the inverse of the crystal's electronic permittivity, and is half way between at 0.4 Å.", "A carrier is widely spread in the hybrid. In so small a cell such a hole's exchange with itself and the size correction tend to make its level too deep, and it may really be shallow. The levels beside a charge of +1 aren't settled.", "A charge of +1 isn't counted, since its last carriers are probably the band's own, which only so small a cell holds near the defect.", "At each structure's end our DFT code searched for a lower electronic state, with the net spin free. The atoms were held in that search, so it can miss a state that is lower only once they have moved. For the states that count it found none more than 0.03 eV lower.", "With r²SCAN, VASP also relaxed the states that are stable or nearly so in a larger supercell, of 128 atoms whose images lie 15.4 Å apart, and corrected them likewise. That changed their energies by −0.05 eV at +1 and −0.07 eV at 0. DD-RSH-CAM wasn't run in that cell, and its energies at those charges are given the same changes. Any other charge takes the change of the nearest one that was repeated.", "As the Fermi level rises through the gap, the defect's charge seems to go from +1 to 0. (+1/0) isn't settled, and came out 0.08 eV above the valence-band top and 2.23 eV below the conduction-band bottom. No negative state was found to be stable in the gap.", "Counting from the valence-band top, the study from r²SCAN's energies, in HSE06's gap of 2.3 eV, has no level in the gap.", "At a charge of 0, it has 4 Ga at 2.53 Å, where P had 4 Ga at 2.36 Å. At a charge of +1, with one unpaired electron and 35% of the atoms' spin on one Sb and two P, it has 4 Ga at 2.55 to 2.60 Å, where P had 4 Ga at 2.36 Å.", "The defect's own relaxation in DD-RSH-CAM gained 0.01 eV at +2, 0.01 eV at +1 and 0.00 eV at 0. At a charge of +1 a carrier has a wide orbital, which in so small a cell gains up to 0.19 eV too much by exchange with itself, so it may be bound that much less."]}, "run_times": ["HSE06 single point, with a search for lower states, in our DFT code (54 atoms): 87 s on 8 vCPUs (AMD EPYC).", "HSE06 relaxation, with a search for lower states, in our DFT code, 5 runs (54 atoms): 44 to 898 s each on 8 vCPUs (AMD EPYC, Intel Xeon).", "HSE06 band edges of the host in our DFT code (2 atoms): 6 s on 16 vCPUs (AMD EPYC).", "DD-RSH-CAM single point, with a search for lower states, in our DFT code (54 atoms): 125 s on 8 vCPUs (AMD EPYC).", "DD-RSH-CAM relaxation, with a search for lower states, in our DFT code, 5 runs (54 atoms): 57 to 926 s each on 8 vCPUs (AMD EPYC, Intel Xeon).", "DD-RSH-CAM band edges of the host in our DFT code (2 atoms): 6 s on 16 vCPUs (AMD EPYC).", "HSE06 single point of a reference in our DFT code, 2 runs (2 to 4 atoms): 9 to 18 s each on 8 vCPUs (AMD EPYC).", "r²SCAN single point, with a search for lower states, in our DFT code, 2 runs (54 atoms): 28 to 68 s each on 8 vCPUs (AMD EPYC, Intel Xeon).", "r²SCAN single point of a reference in our DFT code, 2 runs (2 to 4 atoms): 3 to 6 s each on 8 vCPUs (AMD EPYC, Intel Xeon)."]}